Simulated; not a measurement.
{"formula": "LaAu2InSn", "space_group": "P4/nmm", "property": "optical response and colour of a metal", "method": {"name": "r²SCAN", "program": "dft", "known_error": "In our tests on 21 metals, its reflectance near 633 nm missed the measured one by 4 percentage points in the median, but by 19 to 28 in copper, TiN and AuAl₂, and in an earlier test by 38 in VN."}, "notes": ["The spectrum is that of independent particles, without local fields or spin–orbit coupling. The free electrons' damping isn't calculated, but taken as 0.1 eV. The transitions between bands are smeared by 0.1 eV, and their lifetimes, which would smooth peaks and dips, are left out.", "A reflectance is a flat surface's at normal incidence, and the colour is that of its mirror reflection in daylight. They and ε are means over polarisations. The film is free-standing and has that mean ε, and the sunlight is AM1.5G. The sphere is far smaller than the wavelength, and a value for a range is a mean over photon energy.", "r²SCAN puts the filled d bands of Au too high, so any transitions from them begin too low, in a true metal by some tenths of an eV. r²SCAN misplaces the f levels of La, so the transitions from or to them are unreliable.", "The lowest plasmon is taken as the first energy at which ε₁ rises through zero with an ε₂ under 2, or under 5 if that zero is sharp. The strongest peak of energy loss can lie far higher. Over 8 eV ε₁ often grazes zero, so the plasmon can be many eV wide, and another zero could have counted. Its energy hasn't been tested against measurement."], "values": {"unscreened_plasma_energy_of_free_electrons_eV": 4.79, "least_unscreened_plasma_energy_over_polarisations_eV": 4.53, "polarisation_of_plasmon_and_onset": "none, as they are those of the mean ε", "lowest_plasmon_eV": 11.67, "interband_onset_eV": null, "reflectance_percent": {"450 nm": 51, "550 nm": 51, "633 nm": 54, "650 nm": 53}, "permittivity_at_633_nm": {"ε1": 0.1, "ε2": 20}, "interband_ε2": {"0.5 eV": 50, "0.75 eV": 34, "1 eV": 21, "1.25 eV": 16, "1.5 eV": 18, "2 eV": 19, "3 eV": 13, "5 eV": 6.4}, "colour_CIELAB": {"L*": 77, "a*": 2, "b*": 1, "C*": 2}, "sunlight_absorbed_by_an_opaque_piece_percent": 43, "daylight_through_a_10_nm_film_percent": 26, "width_of_hyperbolic_range_eV": 0.0, "absorption_of_a_small_sphere_in_water_um2_per_um3": {"400 to 700 nm": 17, "700 to 1350 nm": 6.9}, "mean_interband_ε2_from_800_to_2500_nm": 26}, "structure": {"origin_choice": 2, "cell": {"a": 4.612, "c": 11.358}, "sites": [["La", "2c", 0.25, 0.25, 0.2366], ["Au", "2a", 0.75, 0.25, 0], ["Au", "2c", 0.25, 0.25, 0.6357], ["In", "2b", 0.75, 0.25, 0.5], ["Sn", "2c", 0.25, 0.25, 0.8676]], "relaxed_in": "r²SCAN", "starting_structure": "a guess, made by putting other elements into a known structure and scaling its cell"}, "ground_state": {"method": "r²SCAN", "program": "dft", "energy_above_hull_meV_per_atom": 0, "magnetic_order": "none"}, "notes_on_the_results": {"notes": ["The free electrons' plasma energy is 4.79 eV (4.9 across c and 4.5 along c). The mean ε₁ first rises through zero at 1.43 eV, but with an ε₂ of 18 that is too damped to count as a plasmon. The lowest zero that is sharp, or has little loss, is the plasmon at 11.67 eV.", "The mean ε₂ of the transitions between bands is already over 1 at 0.3 eV, the lowest energy that is looked at, so no onset is given. A clear window, in which it stays under 1 just above the plasmon, is looked for only where the plasmon lies under 5 eV.", "At 633 nm, by axis, ε is 1.0 + 23i across c and −1.7 + 14i along c. Depending on the polarisation, it reflects 55% across c and 50% along c, a contrast of 5 points.", "The absorption of a small sphere of it in water has no strong, clear peak between 0.5 and 5 eV, but rises to 81 μm² per μm³ by 5 eV. The sphere's plasmon needs ε₁ near −3.5 and a small ε₂.", "From 1.29 eV to 1.98 eV, ε₁ is negative for one polarisation and positive for another, and that is the widest of several such stretches. But to count as hyperbolic it has to be larger in size than ε₂ in both, and no such range is 0.05 eV wide. Within that stretch it comes nearest at 1.56 eV, where ε is 4.7 + 20i across c and −5.8 + 16i along c."]}, "run_times": {"this_property": ["r²SCAN single point with independent-particle optics (10 atoms, 256 k-points, 92 empty bands): 18 min on 4 vCPUs (AMD EPYC)."]}}